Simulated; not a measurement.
{"formula": "Bi3S4", "space_group": "C2/m", "property": "surface energy and work function", "of": {"face": "(0 0 1)", "termination": "half a plane of S, with half a plane of Bi at 0.08 Å, half a plane of S at 0.17 Å and Bi at 1.96 Å beneath it as cut"}, "method": {"name": "r²SCAN+rVV10 on a slab", "program": "dft", "known_error": "In our r²SCAN tests, work functions were 0.2 eV too low on average and up to 0.7 (37 faces of 16 crystals), and five elements' mean surface energies within 21% of measurement; compounds' are untested."}, "notes": ["The surface stress is rough: in our test on one face of a metal, it went from 0.8 to 1.9 N/m with the mesh and the thickness.", "The cut isn't flat, but goes round some atoms.", "The cut breaks 13.6 Bi–S (2.83 to 3.07 Å) bonds per nm², for the two new faces together.", "The slab is bare and stoichiometric. A learned potential (PET-OMat) chose its cut and starting positions, from which r²SCAN+rVV10 relaxed it. A reconstruction may have been missed, and no other thickness was tried.", "The values leave out spin–orbit coupling."], "structure": {"cell": {"a": 14.834, "b": 3.961, "c": 7.173, "beta": 113.12}, "sites": [["Bi", "2a", 0, 0, 0], ["Bi", "4i", 0.2736, 0, 0.2846], ["S", "4i", 0.1274, 0, 0.4507], ["S", "4i", 0.3691, 0, 0.0125]], "relaxed_in": "r²SCAN+rVV10", "starting_structure": "a calculated one from the Alexandria database", "slab": {"atoms": 28, "thickness_A": 13.2, "surface_cell": {"a": 3.96, "b": 14.83, "gamma": 90.0}}}, "values": {"surface_energy_J_per_m2": 0.42, "work_function_eV": 4.22, "tensile_surface_stress_averaged_over_directions_N_per_m": 0.5, "outer_atoms_move_out_from_slab_middle_A": {"S": -0.28}}, "ground_state": {"method": "r²SCAN+rVV10", "program": "dft", "energy_above_hull_meV_per_atom": 141, "magnetic_order": "none"}, "notes_on_the_results": {"notes": ["Another cut of this face gives 0.32 J/m², as the mean of its two sides.", "The remaining notes are on the crystal's structure and ground state.", "Another structure of this formula, one built by analogy with a form of Bi₃Se₄, in space group R-3m, lies 28 meV per atom below the crystal.", "Spin–orbit coupling takes the ground state's density of states at the Fermi level from 0.29 to 0.42 per eV per atom."]}, "run_times": {"this_property": ["The learned potential PET-OMat, first guess at the structure, which DFT may not use (7 atoms): 10 s on 4 vCPUs (Intel Xeon).", "The learned potential PET-OMat, screening and relaxations of candidate slabs, 3 runs (at most 112 atoms): from 33 s (1 face) to 2.9 min (15 faces) on 16 vCPUs, summing to 4.7 min.", "r²SCAN+rVV10 relaxation in a fixed cell, 6 runs (cell with vacuum): from 25 s (21 atoms, 50 k-points, 7 steps) to 4.2 min (56 atoms, 20 k-points, 8 steps) on 16 vCPUs, summing to 8.6 min.", "r²SCAN+rVV10 single point, 11 runs: from 15 s (7 atoms, 1,078 k-points) to 2.9 min (56 atoms, 42 k-points, cell with vacuum) on 16 vCPUs, summing to 11 min.", "r²SCAN+rVV10 single point with band energies (28 atoms, 56 k-points, bands at 20 k-points, cell with vacuum): 2.1 min on 16 vCPUs (Intel Xeon).", "Together these used 7.0 vCPU-hours.", "These runs were for 6 cuts of its faces together."]}}